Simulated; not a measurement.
{"formula": "CrSbF4", "space_group": "Pmn2_1", "property": "effective masses", "method": {"name": "r²SCAN+U without spin–orbit coupling or phonons, as the bare bands' conductivity masses, averaged over each edge's carriers at 300 K", "program": "The DFT code and BoltzTraP2 26.3.1", "known_error": "We have no test on magnets, whose masses depend strongly on the functional and the U."}, "notes": ["A carrier's mass is the harmonic mean over directions.", "The distance to the next band is the least at one k-point, among the states within 0.1 eV of the edge.", "Spin–orbit coupling on its heavy atoms can change the masses markedly.", "The moments are held in their order, which a real crystal may have lost at 300 K. Another order, even of nearly the same energy, can halve or double a heavy mass.", "These masses can depend strongly on the U, and with the same U two codes differed by a quarter in one of our tests. Real carriers in such a crystal may hop as small polarons, which are left out.", "The remaining notes are on the crystal's structure and ground state.", "In our tests on five chlorides and bromides, the gap in r²SCAN with a U was up to 1.5 eV too narrow. We have tested no fluoride, whose gap may be several eV too narrow.", "r²SCAN+U can choose the wrong magnetic order, or give one to a crystal that really has none."], "caution": "The crystal's structure or ground state is in some doubt; see the notes after the results.", "values": {"electron_mass_mₑ": 2.3, "electron_masses_by_direction_mₑ": {"along c": 0.95, "along a": 7.3, "along b": 9.5}, "electron_density_of_states_mass_mₑ": 4.6, "effective_density_of_conduction_states_at_300_K_per_cm3": 2.5e+20, "distance_to_the_next_conduction_band_of_its_spin_eV": 0.0, "hole_mass_mₑ": 1.6, "hole_masses_by_direction_mₑ": {"along c": 0.97, "along b": 1.4, "along a": 7.4}, "hole_density_of_states_mass_mₑ": 2.1, "effective_density_of_valence_states_at_300_K_per_cm3": 7.4e+19, "distance_to_the_next_valence_band_of_its_spin_eV": 0.0}, "structure": {"cell": {"a": 8.06, "b": 3.888, "c": 6.484}, "sites": [["Cr", "2a", 0, 0.0989, 0], ["Sb", "2a", 0, 0.8412, 0.4191], ["F", "2a", 0, 0.1263, 0.676], ["F", "2a", 0, 0.5987, 0.0011], ["F", "4b", 0.2397, 0.0957, 0.9862]], "relaxed_in": "r²SCAN+U (U = 1 eV on Cr)", "starting_structure": "a calculated one from the Alexandria database"}, "ground_state": {"method": "r²SCAN+U", "program": "dft", "energy_above_hull_meV_per_atom": 292, "magnetic_order": "antiferromagnetic"}, "notes_on_the_results": {"notes": ["Two bands of one spin meet at the conduction bottom, to within 5 meV.", "The magnetic cell is twice as large as the crystal's primitive cell. That folds the bands, so the next band can be the same one, brought from another wavevector.", "The remaining notes are on the crystal's structure and ground state.", "Started from a learned potential's guess instead, DFT relaxes the crystal into another form, with space group Pnnm and 16.69 Å³ per atom, which is 6 meV per atom lower, and which the energy above the hull doesn't count."]}, "run_times": {"this_property": ["r²SCAN+U single point with band energies, 5 runs (24 atoms, 96 k-points, spin-polarised): from 41 s (bands at 35 k-points) to 2.9 min (bands at 193 k-points) on 16 vCPUs (AMD EPYC), summing to 11 min.", "BoltzTraP2, band interpolation and Boltzmann transport (24 atoms, 8 bands, 435 irreducible k-points): 5 s on 4 vCPUs (AMD EPYC).", "Together these used 2.9 vCPU-hours."]}}